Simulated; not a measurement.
{"material": "Ir₂Si on 6H-SiC(0001)", "family": "contacts to silicon carbide", "design": {"semiconductor": "6H-SiC", "face": "(0001)", "contact": "Ir2Si"}, "name": "Ir₂Si on 6H-SiC(0001)", "semiconductor": "6H-SiC", "semiconductor_face": "(0001)", "contact": "Ir2Si", "contact_structure": "Co₂Si type", "contact_space_group": "Pnma", "spin": "none, so any magnetic order is left out", "terminating_element": null, "segregated_element": null, "method": "Periodic cells of alternating semiconductor and contact, each with two interfaces and its own orientation of the contact, which takes the strain. The learned potential PET-MAD chose each cell's endings and arrangement. Our DFT code then relaxed all but the semiconductor's middle in r²SCAN (PAW, 480 eV). A barrier joins r²SCAN's Fermi level to the bulk's HSE06 band edges through the electrostatic potential in that middle, with spin–orbit coupling in the valence edge. It is the named face's, and the interface energy is the mean of that face's and the opposite one's. The interface energy is against the bulk semiconductor and the strained contact, whose strain energy is the learned potential's, at the chemical potentials given, which are in the middle of any range that is left free, and against the pure element for any added atoms. That with no reservoir has each cell at the potentials that favour it least, of those that the two crystals allow. A relaxation has settled once its forces are under 0.12 eV/Å and the next step promises under 0.03 eV, or once they are under 0.35 eV/Å and two steps have gained under 0.03 eV.", "check_against_measurements": {"summary": "This method failed its comparison with measurements on such contacts. Against 8 published barriers of cleanly laid or reacted contacts on bare 6H-SiC, it was 0.39 eV off (root mean square), and 0.18 eV too high on average. Seven more, on oxygen-covered 3C-SiC, were 0.71 eV too low. Over all 15, the difference between two contacts was 0.51 eV off, which is worse than the 0.41 eV of predicting none, and had the right sign in only 12 of 23 pairs that differ by 0.2 eV or more. Most compounds, and interface energies, are unchecked. The calculated gaps are 0.11 to 0.14 eV under the measured ones in Hara's thesis (Kyoto University). So these values are this method's, and aren't known to be a real contact's.", "properties": {}}, "notes": ["on this polar face the barrier is rough, as the potential's slope in the semiconductor's middle is followed in a straight line to the face", "every interface is clean and at 0 K; the search lets the outer 3 to 4 Å of each crystal mix, which for a reactive metal can take up most or all of the contact, as that may be only 11 Å thick", "the search is short and can miss the lowest arrangement, and the barriers have no image lowering or band bending", "the k-mesh is shifted to leave out the zone's centre, so states at a band's very edge aren't sampled; a negative barrier means that the Fermi level lies in the band, and its size is rough", "VASP supplied the band edges' small steps from the k-mesh to the true extrema, and the spin–orbit shift", "the search could add or remove outer atoms, so the element that meets the contact needn't be the one that usually ends this face"], "electron_barrier_eV": 1.46, "hole_barrier_eV": 1.45, "hse06_band_gap_eV": 2.91, "interface_energy_J_per_m2": 1.05, "interface_energy_with_no_reservoir_J_per_m2": 1.52, "values_are": "means over the cells", "cells_without_a_result": 0, "barrier_standard_error_eV": 0.21, "barrier_standard_error_is": "from these cells' scatter", "chemical_potentials_against_the_elements_eV": {"Si": -0.36, "C": -0.36, "Ir": -0.56}, "cells": [{"contact_face": "(001)", "contact_strains_percent": [3.0, 0.9], "area_angstrom2": 65.6, "formula": "C72Ir46Si105", "electron_barrier_eV": 1.25, "hole_barrier_eV": 1.66, "interface_energy_J_per_m2": 1.11, "rough_electron_barrier_at_the_opposite_face_eV": 1.21, "k_mesh": [6, 2, 1], "largest_force_eV_per_angstrom": 0.06, "relaxation_settled": true, "thickest_mixed_layer_angstrom": 0.5, "contact_atoms": 70, "contact_atoms_over_3.6_angstrom_from_the_semiconductors": 52, "structure_from_the_learned_potential": {"lattice_angstrom": [[0.0, 5.329, 0.0], [-12.307, 0.0, 0.0], [3.264, -2.331, 39.907]], "species": ["Ir", "Ir", "Ir", "Si", "Si", "Si", "Ir", "Ir", "Ir", "Ir", "Si", "Si", "Si", "Ir", "Ir", "Ir", "Ir", "Ir", "Si", "Si", "Si", "Si", "Si", "Si", "Si", "Si", "C", "C", "C", "C", "C", "C", "C", "C", "Si", "Si", "Si", "Si", "Si", "Si", "Si", "Si", "C", "C", "C", "C", "C", "C", "C", "C", "Si", "Si", "Si", "Si", "Si", "Si", "Si", "Si", "C", "C", "C", "C", "C", "C", "C", "C", "Si", "Si", "Si", "Si", "Si", "Si", "Si", "Si", "C", "C", "C", "C", "C", "C", "C", "C", "Si", "Si", "Si", "Si", "Si", "Si", "Si", "Si", "C", "C", "C", "C", "C", "C", "C", "C", "Si", "Si", "Si", "Si", "Si", "Si", "Si", "Si", "C", "C", "C", "C", "C", "C", "C", "C", "Si", "Si", "Si", "Si", "Si", "Si", "Si", "Si", "C", "C", "C", "C", "C", "C", "C", "C", "Si", "Si", "Si", "Si", "Si", "Si", "Si", "Si", "C", "C", "C", "C", "C", "C", "C", "C", "Si", "Si", "Si", "Si", "Si", "Si", "Si", "Si", "C", "C", "C", "C", "C", "C", "C", "C", "Si", "Si", "Si", "Si", "Si", "Si", "Si", "Si", "Ir", "Si", "Si", "Ir", "Si", "Ir", "Ir", "Si", "Ir", "Ir", "Ir", "Si", "Si", "Si", "Ir", "Ir", "Ir", "Ir", "Ir", "Ir", "Si", "Si", "Si", "Ir", "Ir", "Ir", "Ir", "Ir", "Ir", "Si", "Si", "Si", "Ir", "Ir", "Ir", "Ir", "Ir", "Ir", "Si", "Si", "Si", "Ir", "Ir", "Ir", "Ir", "Ir", "Ir", "Si", "Si", "Si", "Ir", "Ir", "Ir"], "cartesian_positions_angstrom": [[-3.07, 1.963, -16.75], [-11.257, 2.02, -16.653], [-7.196, 2.019, -16.657], [-0.976, 3.26, -15.944], [-5.181, 3.262, -15.944], [-9.23, 3.262, -15.927], [-9.227, 0.252, -15.724], [-5.183, 0.297, -15.726], [-0.965, 0.295, -15.724], [-3.08, 3.95, -14.81], [-3.076, 0.98, -14.548], [-11.428, 1.254, -14.444], [-7.032, 1.253, -14.449], [-7.265, 4.244, -13.905], [-11.195, 4.246, -13.906], [-9.228, 2.12, -13.702], [-4.96, 2.254, -13.648], [-1.196, 2.251, -13.647], [-3.075, 3.66, -12.427], [-10.444, 0.589, -12.327], [-8.015, 0.59, -12.328], [-9.231, 3.846, -12.278], [-0.411, 3.897, -12.197], [-5.743, 3.896, -12.196], [-1.742, 0.572, -12.111], [-4.416, 0.572, -12.111], [-7.672, 0.875, -10.475], [-10.788, 0.874, -10.475], [-3.077, 3.541, -10.426], [-9.23, 3.564, -10.403], [-0.03, 3.568, -10.371], [-6.124, 3.569, -10.37], [-1.57, 0.884, -10.279], [-4.584, 0.884, -10.28], [-9.231, 1.775, -9.828], [-0.014, 1.777, -9.81], [-6.141, 1.778, -9.81], [-7.676, 4.439, -9.77], [-10.786, 4.438, -9.771], [-3.077, 1.794, -9.712], [-4.59, 4.434, -9.7], [-1.565, 4.433, -9.701], [-9.231, 1.773, -7.923], [-12.298, 1.775, -7.898], [-6.164, 1.775, -7.898], [-10.771, 4.444, -7.888], [-7.691, 4.444, -7.888], [-4.607, 4.432, -7.832], [-1.548, 4.431, -7.832], [-3.078, 1.787, -7.831], [-10.766, 2.662, -7.258], [-7.695, 2.662, -7.258], [-9.231, 0.003, -7.256], [-12.307, 0.003, -7.239], [-6.155, 0.003, -7.239], [-1.53, 2.657, -7.218], [-4.625, 2.657, -7.218], [-3.077, 0.003, -7.205], [-9.231, 0.003, -5.36], [-10.766, 2.665, -5.359], [-6.158, 5.33, -5.347], [-7.697, 2.665, -5.359], [-3.078, 5.328, -5.325], [-4.623, 2.66, -5.332], [0.002, 0.002, -5.347], [-1.533, 2.66, -5.332], [-10.767, 4.441, -4.724], [0.005, 1.776, -4.717], [-7.695, 4.441, -4.724], [-9.231, 1.777, -4.723], [-4.62, 4.44, -4.714], [-6.16, 1.776, -4.717], [-1.535, 4.44, -4.714], [-3.077, 1.776, -4.711], [-10.768, 4.441, -2.831], [0.0, 1.776, -2.831], [-7.692, 4.441, -2.831], [-9.23, 1.776, -2.831], [-4.615, 4.441, -2.831], [-6.153, 1.776, -2.831], [-1.538, 4.441, -2.831], [-3.077, 1.776, -2.831], [0.0, 3.553, -2.204], [-1.538, 0.888, -2.204], [-9.23, 3.553, -2.204], [-10.768, 0.888, -2.204], [-6.153, 3.553, -2.204], [-7.692, 0.888, -2.204], [-3.077, 3.553, -2.204], [-4.615, 0.888, -2.204], [0.0, 3.553, -0.317], [-1.538, 0.888, -0.317], [-9.23, 3.553, -0.317], [-10.768, 0.888, -0.317], [-6.153, 3.553, -0.317], [-7.692, 0.888, -0.317], [-3.077, 3.553, -0.317], [-4.615, 0.888, -0.317], [-9.23, 0.0, 0.314], [-10.768, 2.664, 0.314], [-6.153, 5.329, 0.314], [-7.692, 2.664, 0.314], [-3.077, 5.329, 0.314], [-4.615, 2.664, 0.314], [0.0, 0.0, 0.314], [-1.538, 2.664, 0.314], [-9.23, 0.0, 2.206], [-10.768, 2.664, 2.206], [-6.153, 5.329, 2.206], [-7.692, 2.664, 2.206], [-3.077, 5.329, 2.206], [-4.615, 2.664, 2.206], [0.0, 0.0, 2.206], [-1.538, 2.664, 2.206], [0.0, 3.553, 2.831], [-1.538, 0.888, 2.831], [-9.23, 3.553, 2.831], [-10.768, 0.888, 2.831], [-6.153, 3.553, 2.831], [-7.692, 0.888, 2.831], [-3.077, 3.553, 2.831], [-4.615, 0.888, 2.831], [0.005, 3.553, 4.717], [-1.533, 0.895, 4.712], [-9.227, 3.549, 4.733], [-10.763, 0.882, 4.723], [-6.161, 3.553, 4.729], [-7.696, 0.888, 4.726], [-3.081, 3.559, 4.714], [-4.621, 0.891, 4.714], [-10.762, 4.436, 5.359], [0.013, 1.776, 5.339], [-7.695, 4.448, 5.372], [-9.232, 1.771, 5.368], [-4.626, 4.448, 5.344], [-6.16, 1.772, 5.355], [-1.535, 4.446, 5.324], [-3.08, 1.778, 5.322], [-3.077, 1.778, 7.2], [-1.535, 4.444, 7.203], [-4.628, 4.455, 7.235], [-12.288, 1.776, 7.229], [-6.155, 1.772, 7.248], [-10.768, 4.431, 7.255], [-9.234, 1.767, 7.267], [-7.696, 4.456, 7.276], [-1.531, 2.663, 7.784], [-3.076, 5.327, 7.821], [-4.618, 2.676, 7.83], [-12.302, 5.324, 7.851], [-7.693, 2.673, 7.875], [-10.756, 2.667, 7.909], [-6.157, 5.334, 7.934], [-9.251, 5.32, 7.937], [-1.52, 2.649, 9.642], [-4.595, 2.688, 9.704], [-3.057, 5.325, 9.717], [-7.69, 2.684, 9.737], [-0.021, 5.317, 9.744], [-9.298, 5.305, 9.851], [-10.76, 2.657, 9.846], [-6.144, 0.01, 9.879], [-3.077, 1.774, 10.237], [-0.01, 1.756, 10.328], [-1.536, 4.416, 10.322], [-6.137, 1.876, 10.41], [-9.182, 1.767, 10.44], [-4.525, 4.42, 10.468], [-7.754, 4.421, 10.511], [-10.87, 4.417, 10.605], [-1.697, 2.678, 11.996], [-5.984, 0.1, 12.533], [-8.309, 1.478, 12.657], [-5.994, 2.315, 12.768], [-3.725, 1.458, 12.799], [-4.006, 4.356, 12.852], [-11.829, 4.263, 12.856], [-12.13, 1.261, 12.883], [-7.926, 4.374, 12.904], [-10.006, 0.606, 14.111], [-1.862, 0.628, 14.09], [-1.79, 3.571, 14.226], [-10.078, 3.548, 14.268], [-5.933, 3.972, 14.548], [-8.073, 2.434, 14.894], [-3.925, 2.415, 14.965], [-12.075, 2.302, 15.009], [-7.855, 5.067, 15.692], [-4.012, 5.046, 15.703], [-12.12, 4.945, 15.711], [-5.94, 0.906, 16.49], [-10.067, 0.89, 16.503], [-1.852, 0.874, 16.502], [-5.973, 3.266, 16.776], [-10.069, 3.297, 16.718], [-1.849, 3.263, 16.682], [-8.032, 1.615, 17.789], [-12.117, 1.577, 17.8], [-3.888, 1.616, 17.792], [-8.012, 4.058, 17.96], [-12.122, 4.01, 17.966], [-3.91, 4.048, 17.963], [-5.959, 5.257, 18.761], [-10.06, 5.245, 18.738], [-1.864, 5.237, 18.733], [-5.96, 2.575, 19.514], [-10.047, 2.576, 19.488], [-1.873, 2.575, 19.483], [-8.01, 1.372, 20.262], [-12.115, 1.339, 20.234], [-3.917, 1.371, 20.266], [-8.015, 4.282, 20.42], [-12.116, 4.251, 20.403], [-3.908, 4.281, 20.423], [-5.965, 0.604, 21.542], [-10.056, 0.62, 21.536], [-1.87, 0.62, 21.538], [-5.965, 3.528, 21.77], [-10.047, 3.536, 21.742], [-1.88, 3.534, 21.74], [-8.0, 2.282, 22.541], [-12.115, 2.323, 22.461], [-3.925, 2.282, 22.54]]}, "structure_relaxed_in_r2scan": {"lattice_angstrom": [[0.0, 5.329, 0.0], [-12.307, 0.0, 0.0], [3.26, -2.326, 39.917]], "species": ["Ir", "Ir", "Ir", "Si", "Si", "Si", "Ir", "Ir", "Ir", "Ir", "Si", "Si", "Si", "Ir", "Ir", "Ir", "Ir", "Ir", "Si", "Si", "Si", "Si", "Si", "Si", "Si", "Si", "C", "C", "C", "C", "C", "C", "C", "C", "Si", "Si", "Si", "Si", "Si", "Si", "Si", "Si", "C", "C", "C", "C", "C", "C", "C", "C", "Si", "Si", "Si", "Si", "Si", "Si", "Si", "Si", "C", "C", "C", "C", "C", "C", "C", "C", "Si", "Si", "Si", "Si", "Si", "Si", "Si", "Si", "C", "C", "C", "C", "C", "C", "C", "C", "Si", "Si", "Si", "Si", "Si", "Si", "Si", "Si", "C", "C", "C", "C", "C", "C", "C", "C", "Si", "Si", "Si", "Si", "Si", "Si", "Si", "Si", "C", "C", "C", "C", "C", "C", "C", "C", "Si", "Si", "Si", "Si", "Si", "Si", "Si", "Si", "C", "C", "C", "C", "C", "C", "C", "C", "Si", "Si", "Si", "Si", "Si", "Si", "Si", "Si", "C", "C", "C", "C", "C", "C", "C", "C", "Si", "Si", "Si", "Si", "Si", "Si", "Si", "Si", "C", "C", "C", "C", "C", "C", "C", "C", "Si", "Si", "Si", "Si", "Si", "Si", "Si", "Si", "Ir", "Si", "Si", "Ir", "Si", "Ir", "Ir", "Si", "Ir", "Ir", "Ir", "Si", "Si", "Si", "Ir", "Ir", "Ir", "Ir", "Ir", "Ir", "Si", "Si", "Si", "Ir", "Ir", "Ir", "Ir", "Ir", "Ir", "Si", "Si", "Si", "Ir", "Ir", "Ir", "Ir", "Ir", "Ir", "Si", "Si", "Si", "Ir", "Ir", "Ir", "Ir", "Ir", "Ir", "Si", "Si", "Si", "Ir", "Ir", "Ir"], "cartesian_positions_angstrom": [[-3.074, 1.972, -16.761], [-11.258, 2.003, -16.659], [-7.198, 2.003, -16.661], [-0.98, 3.284, -15.94], [-5.171, 3.284, -15.942], [-9.228, 3.268, -15.923], [-9.228, 0.252, -15.719], [-5.181, 0.323, -15.757], [-0.972, 0.322, -15.756], [-3.078, 3.961, -14.807], [-3.077, 0.974, -14.576], [-11.432, 1.266, -14.441], [-7.028, 1.265, -14.442], [-7.249, 4.268, -13.93], [-11.213, 4.269, -13.931], [-9.231, 2.141, -13.704], [-4.955, 2.236, -13.654], [-1.2, 2.236, -13.654], [-3.072, 3.732, -12.418], [-10.43, 0.594, -12.319], [-8.031, 0.595, -12.319], [-9.23, 3.854, -12.278], [-0.413, 3.864, -12.2], [-5.74, 3.865, -12.201], [-1.722, 0.581, -12.105], [-4.433, 0.58, -12.106], [-7.675, 0.873, -10.47], [-10.785, 0.872, -10.47], [-3.077, 3.545, -10.415], [-9.23, 3.561, -10.404], [-0.028, 3.568, -10.376], [-6.126, 3.569, -10.376], [-1.568, 0.878, -10.274], [-4.586, 0.878, -10.274], [-9.23, 1.776, -9.826], [-0.014, 1.776, -9.809], [-6.14, 1.777, -9.809], [-7.676, 4.437, -9.771], [-10.784, 4.436, -9.771], [-3.077, 1.794, -9.711], [-4.593, 4.433, -9.695], [-1.56, 4.433, -9.695], [-9.23, 1.771, -7.919], [-12.297, 1.774, -7.896], [-6.163, 1.774, -7.896], [-10.77, 4.442, -7.886], [-7.69, 4.442, -7.886], [-4.606, 4.428, -7.828], [-1.547, 4.428, -7.828], [-3.077, 1.786, -7.829], [-10.767, 2.66, -7.26], [-7.693, 2.66, -7.26], [-9.23, 0.001, -7.258], [-12.305, 0.002, -7.242], [-6.155, 0.002, -7.242], [-1.53, 2.654, -7.218], [-4.623, 2.655, -7.218], [-3.077, 0.002, -7.209], [-9.23, 0.002, -5.358], [-10.765, 2.663, -5.359], [-6.157, 5.329, -5.347], [-7.696, 2.663, -5.359], [-3.077, 5.327, -5.326], [-4.621, 2.658, -5.332], [0.003, -0.0, -5.347], [-1.532, 2.658, -5.331], [-10.766, 4.44, -4.725], [0.006, 1.774, -4.717], [-7.694, 4.44, -4.725], [-9.23, 1.776, -4.724], [-4.619, 4.438, -4.715], [-6.159, 1.774, -4.717], [-1.534, 4.438, -4.715], [-3.077, 1.774, -4.711], [-10.768, 4.441, -2.831], [0.0, 1.776, -2.831], [-7.692, 4.441, -2.831], [-9.23, 1.776, -2.831], [-4.615, 4.441, -2.831], [-6.153, 1.776, -2.831], [-1.538, 4.441, -2.831], [-3.077, 1.776, -2.831], [0.0, 3.553, -2.204], [-1.538, 0.888, -2.204], [-9.23, 3.553, -2.204], [-10.768, 0.888, -2.204], [-6.153, 3.553, -2.204], [-7.692, 0.888, -2.204], [-3.077, 3.553, -2.204], [-4.615, 0.888, -2.204], [0.0, 3.553, -0.317], [-1.538, 0.888, -0.317], [-9.23, 3.553, -0.317], [-10.768, 0.888, -0.317], [-6.153, 3.553, -0.317], [-7.692, 0.888, -0.317], [-3.077, 3.553, -0.317], [-4.615, 0.888, -0.317], [-9.23, 0.0, 0.314], [-10.768, 2.664, 0.314], [-6.153, 5.329, 0.314], [-7.692, 2.664, 0.314], [-3.077, 5.329, 0.314], [-4.615, 2.664, 0.314], [0.0, 0.0, 0.314], [-1.538, 2.664, 0.314], [-9.23, 0.0, 2.206], [-10.768, 2.664, 2.206], [-6.153, 5.329, 2.206], [-7.692, 2.664, 2.206], [-3.077, 5.329, 2.206], [-4.615, 2.664, 2.206], [0.0, 0.0, 2.206], [-1.538, 2.664, 2.206], [0.0, 3.553, 2.831], [-1.538, 0.888, 2.831], [-9.23, 3.553, 2.831], [-10.768, 0.888, 2.831], [-6.153, 3.553, 2.831], [-7.692, 0.888, 2.831], [-3.077, 3.553, 2.831], [-4.615, 0.888, 2.831], [0.007, 3.552, 4.714], [-1.532, 0.892, 4.71], [-9.224, 3.549, 4.73], [-10.76, 0.882, 4.719], [-6.156, 3.552, 4.728], [-7.691, 0.887, 4.723], [-3.079, 3.556, 4.714], [-4.617, 0.888, 4.713], [-10.76, 4.436, 5.356], [0.016, 1.775, 5.334], [-7.691, 4.448, 5.37], [-9.226, 1.771, 5.363], [-4.621, 4.446, 5.346], [-6.155, 1.771, 5.354], [-1.534, 4.443, 5.322], [-3.077, 1.775, 5.323], [-3.071, 1.774, 7.202], [-1.533, 4.44, 7.2], [-4.618, 4.45, 7.237], [-12.285, 1.774, 7.219], [-6.149, 1.769, 7.245], [-10.765, 4.431, 7.25], [-9.225, 1.766, 7.256], [-7.691, 4.454, 7.27], [-1.523, 2.66, 7.782], [-3.067, 5.323, 7.832], [-4.611, 2.671, 7.836], [-12.303, 5.324, 7.846], [-7.687, 2.671, 7.875], [-10.748, 2.66, 7.901], [-6.149, 5.33, 7.929], [-9.246, 5.319, 7.93], [-1.498, 2.646, 9.654], [-4.581, 2.673, 9.709], [-3.046, 5.32, 9.731], [-7.676, 2.674, 9.736], [-0.016, 5.317, 9.732], [-9.287, 5.3, 9.843], [-10.746, 2.646, 9.834], [-6.135, -0.002, 9.88], [-3.06, 1.77, 10.245], [0.013, 1.746, 10.339], [-1.52, 4.414, 10.343], [-6.127, 1.862, 10.411], [-9.17, 1.761, 10.429], [-4.518, 4.406, 10.475], [-7.75, 4.411, 10.509], [-10.871, 4.408, 10.572], [-1.723, 2.674, 12.025], [-6.015, 0.103, 12.524], [-8.347, 1.472, 12.651], [-6.014, 2.324, 12.773], [-3.759, 1.442, 12.81], [-4.049, 4.349, 12.863], [-11.82, 4.252, 12.806], [-12.102, 1.242, 12.869], [-7.951, 4.387, 12.902], [-10.032, 0.604, 14.117], [-1.867, 0.607, 14.078], [-1.838, 3.572, 14.258], [-10.11, 3.575, 14.298], [-5.969, 3.927, 14.561], [-8.091, 2.439, 14.868], [-3.944, 2.395, 14.965], [-12.106, 2.306, 14.992], [-7.883, 5.072, 15.735], [-4.025, 5.051, 15.734], [-12.128, 4.969, 15.739], [-5.964, 0.925, 16.518], [-10.059, 0.922, 16.497], [-1.869, 0.902, 16.478], [-5.988, 3.287, 16.802], [-10.066, 3.311, 16.71], [-1.871, 3.268, 16.685], [-8.037, 1.605, 17.825], [-12.124, 1.597, 17.799], [-3.911, 1.606, 17.823], [-8.029, 4.036, 17.993], [-12.134, 3.996, 17.969], [-3.914, 4.031, 17.988], [-5.97, 5.274, 18.792], [-10.082, 5.255, 18.741], [-1.865, 5.245, 18.723], [-5.969, 2.586, 19.545], [-10.056, 2.594, 19.51], [-1.882, 2.584, 19.502], [-8.017, 1.359, 20.271], [-12.121, 1.337, 20.227], [-3.92, 1.36, 20.272], [-8.016, 4.28, 20.444], [-12.127, 4.27, 20.385], [-3.917, 4.281, 20.444], [-5.969, 0.615, 21.571], [-10.065, 0.641, 21.548], [-1.87, 0.639, 21.548], [-5.966, 3.55, 21.794], [-10.061, 3.57, 21.748], [-1.879, 3.565, 21.745], [-8.006, 2.294, 22.561], [-12.122, 2.335, 22.459], [-3.93, 2.291, 22.56]]}}, {"contact_face": "(011)", "contact_strains_percent": [6.8, 0.9], "area_angstrom2": 49.2, "formula": "C54Ir27Si76", "electron_barrier_eV": 1.67, "hole_barrier_eV": 1.24, "interface_energy_J_per_m2": 1.0, "rough_electron_barrier_at_the_opposite_face_eV": 1.14, "k_mesh": [6, 4, 1], "largest_force_eV_per_angstrom": 0.101, "relaxation_settled": true, "thickest_mixed_layer_angstrom": 0.1, "contact_atoms": 41, "contact_atoms_over_3.6_angstrom_from_the_semiconductors": 23, "structure_from_the_learned_potential": {"lattice_angstrom": [[0.0, 5.329, 0.0], [-9.23, 0.0, 0.0], [2.854, -2.49, 37.409]], "species": ["Ir", "Ir", "Si", "Si", "Si", "Si", "Ir", "Ir", "Ir", "Ir", "Ir", "Si", "Si", "Si", "Si", "Si", "Si", "C", "C", "C", "C", "C", "C", "Si", "Si", "Si", "Si", "Si", "Si", "C", "C", "C", "C", "C", "C", "Si", "Si", "Si", "Si", "Si", "Si", "C", "C", "C", "C", "C", "C", "Si", "Si", "Si", "Si", "Si", "Si", "C", "C", "C", "C", "C", "C", "Si", "Si", "Si", "Si", "Si", "Si", "C", "C", "C", "C", "C", "C", "Si", "Si", "Si", "Si", "Si", "Si", "C", "C", "C", "C", "C", "C", "Si", "Si", "Si", "Si", "Si", "Si", "C", "C", "C", "C", "C", "C", "Si", "Si", "Si", "Si", "Si", "Si", "C", "C", "C", "C", "C", "C", "Si", "Si", "Si", "Si", "Si", "Si", "C", "C", "C", "C", "C", "C", "Si", "Si", "Si", "Si", "Si", "Si", "Si", "Ir", "Si", "Ir", "Ir", "Ir", "Si", "Si", "Ir", "Ir", "Si", "Si", "Si", "Si", "Ir", "Ir", "Ir", "Ir", "Ir", "Ir", "Ir", "Ir", "Si", "Si", "Si", "Si", "Ir", "Ir", "Ir", "Ir", "Ir", "Ir"], "cartesian_positions_angstrom": [[-7.897, 2.572, -15.948], [-3.273, 3.458, -15.923], [-3.312, 0.541, -15.829], [-7.934, 0.195, -15.771], [-0.798, 2.702, -15.088], [-5.646, 3.354, -15.032], [-2.525, 1.726, -13.831], [-6.484, 1.515, -13.757], [-4.4, 4.921, -13.75], [-7.739, 4.193, -13.694], [-1.685, 4.393, -13.655], [-5.933, 3.495, -12.38], [-3.299, 3.434, -12.277], [-0.099, 3.355, -12.259], [-4.617, 1.295, -12.246], [-8.0, 0.793, -12.212], [-1.148, 0.87, -12.182], [-6.142, 3.561, -10.453], [-3.084, 3.554, -10.4], [-4.614, 0.925, -10.391], [-0.017, 3.524, -10.377], [-7.699, 0.881, -10.352], [-1.526, 0.878, -10.339], [-4.62, 4.46, -9.791], [-7.689, 4.423, -9.789], [-6.158, 1.791, -9.772], [-1.548, 4.428, -9.758], [-3.07, 1.781, -9.75], [-9.229, 1.764, -9.698], [-4.619, 4.448, -7.896], [-7.69, 4.43, -7.89], [-6.156, 1.785, -7.882], [-1.542, 4.432, -7.87], [-3.075, 1.779, -7.868], [-9.228, 1.774, -7.836], [-6.156, 0.003, -7.25], [-4.617, 2.671, -7.245], [-3.08, -0.0, -7.239], [-9.229, 5.318, -7.233], [-7.688, 2.665, -7.225], [-1.54, 2.662, -7.219], [-6.155, 5.331, -5.354], [-7.69, 2.665, -5.339], [-3.079, 5.328, -5.348], [-4.617, 2.668, -5.351], [0.0, -0.006, -5.344], [-1.541, 2.663, -5.336], [-7.69, 4.441, -4.716], [0.0, 1.774, -4.716], [-4.617, 4.442, -4.72], [-6.152, 1.777, -4.718], [-1.54, 4.44, -4.716], [-3.08, 1.776, -4.717], [-7.692, 4.441, -2.831], [0.0, 1.776, -2.831], [-4.615, 4.441, -2.831], [-6.153, 1.776, -2.831], [-1.538, 4.441, -2.831], [-3.077, 1.776, -2.831], [0.0, 3.553, -2.204], [-1.538, 0.888, -2.204], [-6.153, 3.553, -2.204], [-7.692, 0.888, -2.204], [-3.077, 3.553, -2.204], [-4.615, 0.888, -2.204], [0.0, 3.553, -0.317], [-1.538, 0.888, -0.317], [-6.153, 3.553, -0.317], [-7.692, 0.888, -0.317], [-3.077, 3.553, -0.317], [-4.615, 0.888, -0.317], [-6.153, 5.329, 0.314], [-7.692, 2.664, 0.314], [-3.077, 5.329, 0.314], [-4.615, 2.664, 0.314], [0.0, 0.0, 0.314], [-1.538, 2.664, 0.314], [-6.153, 5.329, 2.206], [-7.692, 2.664, 2.206], [-3.077, 5.329, 2.206], [-4.615, 2.664, 2.206], [0.0, 0.0, 2.206], [-1.538, 2.664, 2.206], [0.0, 3.553, 2.831], [-1.538, 0.888, 2.831], [-6.153, 3.553, 2.831], [-7.692, 0.888, 2.831], [-3.077, 3.553, 2.831], [-4.615, 0.888, 2.831], [-0.001, 3.555, 4.719], [-1.534, 0.887, 4.718], [-6.152, 3.555, 4.718], [-7.692, 0.889, 4.718], [-3.077, 3.551, 4.72], [-4.617, 0.891, 4.718], [-7.692, 4.44, 5.35], [0.003, 1.781, 5.35], [-4.614, 4.444, 5.348], [-6.16, 1.78, 5.348], [-1.541, 4.44, 5.354], [-3.073, 1.769, 5.344], [-9.226, 1.788, 7.234], [-3.069, 1.758, 7.227], [-6.164, 1.788, 7.235], [-7.692, 4.444, 7.238], [-4.613, 4.444, 7.238], [-1.543, 4.439, 7.244], [-4.602, 2.652, 7.828], [-6.158, 0.013, 7.858], [-9.228, 0.014, 7.858], [-1.542, 2.653, 7.873], [-3.078, 5.322, 7.894], [-7.701, 2.678, 7.904], [-4.582, 2.639, 9.692], [-9.23, 0.031, 9.718], [-6.158, 0.034, 9.748], [-1.556, 2.644, 9.752], [-7.708, 2.702, 9.832], [-3.084, 5.3, 9.84], [-4.668, 4.382, 10.352], [-1.495, 4.414, 10.359], [-6.12, 1.838, 10.388], [-7.704, 4.521, 10.452], [-3.066, 1.765, 10.485], [-0.034, 1.779, 10.478], [-0.632, 4.207, 12.532], [-5.386, 3.288, 12.538], [-5.229, 0.413, 12.662], [-7.627, 5.039, 12.781], [-3.158, 1.601, 12.856], [-0.35, 1.652, 12.86], [-7.643, 2.738, 13.35], [-3.321, 3.838, 13.527], [-1.691, 5.229, 14.487], [-6.086, 1.187, 14.679], [-1.216, 2.886, 14.753], [-5.564, 3.458, 14.923], [-8.177, 0.244, 15.735], [-3.641, 0.796, 15.837], [-8.257, 2.678, 15.744], [-3.481, 3.72, 15.962], [-6.125, 4.668, 16.78], [-1.538, 1.747, 16.749], [-0.697, 4.486, 17.016], [-5.264, 1.966, 17.163], [-3.236, 0.088, 18.195], [-7.949, 1.002, 18.068], [-7.708, 3.373, 18.11], [-3.01, 3.052, 18.251], [-0.86, 0.296, 19.185], [-5.502, 0.754, 19.183], [-0.704, 2.746, 19.23], [-5.342, 3.68, 19.266], [-7.956, 4.5, 20.225], [-3.342, 1.912, 20.278], [-2.47, 4.473, 20.726], [-7.072, 1.911, 20.631]]}, "structure_relaxed_in_r2scan": {"lattice_angstrom": [[0.0, 5.329, 0.0], [-9.23, 0.0, 0.0], [2.781, -2.498, 37.404]], "species": ["Ir", "Ir", "Si", "Si", "Si", "Si", "Ir", "Ir", "Ir", "Ir", "Ir", "Si", "Si", "Si", "Si", "Si", "Si", "C", "C", "C", "C", "C", "C", "Si", "Si", "Si", "Si", "Si", "Si", "C", "C", "C", "C", "C", "C", "Si", "Si", "Si", "Si", "Si", "Si", "C", "C", "C", "C", "C", "C", "Si", "Si", "Si", "Si", "Si", "Si", "C", "C", "C", "C", "C", "C", "Si", "Si", "Si", "Si", "Si", "Si", "C", "C", "C", "C", "C", "C", "Si", "Si", "Si", "Si", "Si", "Si", "C", "C", "C", "C", "C", "C", "Si", "Si", "Si", "Si", "Si", "Si", "C", "C", "C", "C", "C", "C", "Si", "Si", "Si", "Si", "Si", "Si", "C", "C", "C", "C", "C", "C", "Si", "Si", "Si", "Si", "Si", "Si", "C", "C", "C", "C", "C", "C", "Si", "Si", "Si", "Si", "Si", "Si", "Si", "Ir", "Si", "Ir", "Ir", "Ir", "Si", "Si", "Ir", "Ir", "Si", "Si", "Si", "Si", "Ir", "Ir", "Ir", "Ir", "Ir", "Ir", "Ir", "Ir", "Si", "Si", "Si", "Si", "Ir", "Ir", "Ir", "Ir", "Ir", "Ir"], "cartesian_positions_angstrom": [[-7.929, 2.589, -15.948], [-3.291, 3.459, -15.912], [-3.332, 0.573, -15.834], [-7.924, 0.202, -15.784], [-0.829, 2.757, -15.12], [-5.623, 3.357, -15.025], [-2.493, 1.743, -13.838], [-6.493, 1.535, -13.766], [-4.369, 4.905, -13.721], [-7.721, 4.196, -13.687], [-1.692, 4.404, -13.639], [-5.915, 3.506, -12.374], [-3.301, 3.407, -12.262], [-0.08, 3.402, -12.246], [-4.643, 1.29, -12.254], [-7.987, 0.799, -12.214], [-1.157, 0.879, -12.183], [-6.138, 3.558, -10.45], [-3.082, 3.549, -10.393], [-4.616, 0.921, -10.392], [-0.014, 3.517, -10.373], [-7.703, 0.876, -10.354], [-1.524, 0.878, -10.338], [-4.619, 4.456, -9.789], [-7.682, 4.422, -9.789], [-6.156, 1.788, -9.772], [-1.549, 4.427, -9.76], [-3.075, 1.778, -9.749], [-9.229, 1.756, -9.694], [-4.617, 4.448, -7.893], [-7.69, 4.429, -7.888], [-6.158, 1.783, -7.881], [-1.541, 4.431, -7.87], [-3.075, 1.776, -7.867], [-9.228, 1.774, -7.834], [-6.155, 0.002, -7.251], [-4.617, 2.67, -7.246], [-3.079, -0.002, -7.24], [-9.229, 5.317, -7.235], [-7.687, 2.664, -7.227], [-1.542, 2.662, -7.223], [-6.154, 5.33, -5.354], [-7.689, 2.665, -5.34], [-3.077, 5.328, -5.348], [-4.616, 2.666, -5.352], [0.001, -0.005, -5.344], [-1.54, 2.664, -5.338], [-7.69, 4.44, -4.716], [0.001, 1.775, -4.716], [-4.616, 4.441, -4.72], [-6.152, 1.776, -4.718], [-1.539, 4.44, -4.715], [-3.079, 1.776, -4.717], [-7.692, 4.441, -2.831], [0.0, 1.776, -2.831], [-4.615, 4.441, -2.831], [-6.153, 1.776, -2.831], [-1.538, 4.441, -2.831], [-3.077, 1.776, -2.831], [0.0, 3.553, -2.204], [-1.538, 0.888, -2.204], [-6.153, 3.553, -2.204], [-7.692, 0.888, -2.204], [-3.077, 3.553, -2.204], [-4.615, 0.888, -2.204], [0.0, 3.553, -0.317], [-1.538, 0.888, -0.317], [-6.153, 3.553, -0.317], [-7.692, 0.888, -0.317], [-3.077, 3.553, -0.317], [-4.615, 0.888, -0.317], [-6.153, 5.329, 0.314], [-7.692, 2.664, 0.314], [-3.077, 5.329, 0.314], [-4.615, 2.664, 0.314], [0.0, 0.0, 0.314], [-1.538, 2.664, 0.314], [-6.153, 5.329, 2.206], [-7.692, 2.664, 2.206], [-3.077, 5.329, 2.206], [-4.615, 2.664, 2.206], [0.0, 0.0, 2.206], [-1.538, 2.664, 2.206], [0.0, 3.553, 2.831], [-1.538, 0.888, 2.831], [-6.153, 3.553, 2.831], [-7.692, 0.888, 2.831], [-3.077, 3.553, 2.831], [-4.615, 0.888, 2.831], [0.002, 3.555, 4.717], [-1.532, 0.887, 4.714], [-6.15, 3.554, 4.717], [-7.69, 0.887, 4.716], [-3.075, 3.55, 4.719], [-4.615, 0.889, 4.716], [-7.688, 4.44, 5.35], [0.006, 1.781, 5.346], [-4.611, 4.444, 5.347], [-6.157, 1.779, 5.347], [-1.538, 4.441, 5.349], [-3.07, 1.768, 5.341], [-9.218, 1.787, 7.228], [-3.064, 1.758, 7.222], [-6.158, 1.786, 7.233], [-7.685, 4.443, 7.239], [-4.61, 4.444, 7.236], [-1.535, 4.438, 7.239], [-4.598, 2.653, 7.827], [-6.151, 0.014, 7.863], [-9.222, 0.015, 7.856], [-1.533, 2.652, 7.862], [-3.071, 5.318, 7.889], [-7.693, 2.676, 7.906], [-4.57, 2.629, 9.686], [-9.222, 0.028, 9.722], [-6.146, 0.029, 9.757], [-1.536, 2.638, 9.741], [-7.698, 2.699, 9.834], [-3.08, 5.29, 9.843], [-4.662, 4.366, 10.357], [-1.49, 4.406, 10.349], [-6.112, 1.838, 10.413], [-7.698, 4.516, 10.457], [-3.053, 1.763, 10.451], [-0.02, 1.779, 10.467], [-0.637, 4.185, 12.519], [-5.396, 3.293, 12.563], [-5.271, 0.465, 12.655], [-7.65, 5.078, 12.79], [-3.148, 1.593, 12.806], [-0.346, 1.658, 12.868], [-7.648, 2.788, 13.388], [-3.316, 3.807, 13.516], [-1.698, 5.271, 14.433], [-6.089, 1.196, 14.697], [-1.214, 2.909, 14.772], [-5.481, 3.434, 14.97], [-8.164, 0.242, 15.736], [-3.662, 0.77, 15.808], [-8.248, 2.655, 15.763], [-3.37, 3.719, 15.932], [-6.161, 4.652, 16.79], [-1.526, 1.715, 16.754], [-0.705, 4.476, 16.971], [-5.214, 1.978, 17.163], [-3.246, 0.087, 18.162], [-8.009, 1.012, 18.064], [-7.735, 3.368, 18.118], [-3.047, 3.045, 18.247], [-0.925, 0.309, 19.173], [-5.574, 0.741, 19.159], [-0.758, 2.766, 19.231], [-5.327, 3.695, 19.266], [-8.029, 4.527, 20.2], [-3.409, 1.865, 20.27], [-2.574, 4.475, 20.699], [-7.138, 1.942, 20.587]]}}], "notes_on_the_results": {"notes": ["the search could add or remove atoms at the chemical potentials given, as if from a reservoir, and the interface energy includes what that gained; had the two crystals been their only source, with pure elements left over, the same cells would give 1.52 J/m², or less if those elements reacted in turn"]}, "run_times": ["structure search with the learned potential PET-MAD, 2 runs (157 to 223 atoms): 773 to 1,537 s each on 16 vCPUs (AMD EPYC).", "r²SCAN relaxation in our DFT code, 2 runs (157 to 223 atoms): 158 to 344 s each on 16 vCPUs (AMD EPYC).", "r²SCAN single point in our DFT code (223 atoms): 808 s on 16 vCPUs (AMD EPYC).", "r²SCAN single point in our DFT code (157 atoms): 139 s on 16 vCPUs (AMD EPYC)."]}